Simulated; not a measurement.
{"material": "amorphous Ge₄₇Te₅₃", "family": "selector and phase-change alloys", "design": {"base": "Te", "second": "Ge", "second_percent": 47, "third": null, "third_percent": 0, "fourth": null, "fourth_percent": 0}, "nominal_atomic_percent": {"Ge": 47.0, "Te": 53.0}, "method": "One cell of this glass, which learned potentials quenched from the melt and DFT then relaxed. One cell's values scatter about the glass's. The melts were cooled under a load, which was chosen to bring six trial glasses near their measured densities. So fast a quench leaves more disorder than a real glass has, and the composition may really crystallise or unmix. The cells were relaxed in r²SCAN+rVV10 at one k-point, without spin, first by VASP and then more tightly by our DFT code, which moved this cell's atoms by up to 0.47 Å. The density, the neighbours, the spectrum and HSE06's levels are our DFT code's, of the cells as it left them. The moduli, the formation energy and any dielectric constant are VASP's, of the cells as VASP had left them. A cell counts as relaxed if no force is over 0.15 eV/Å. A learned potential proposes how the ions follow a strain or a field, and directions in which it slides are pinned. That can leave one cell's modulus a fifth too high. The moduli are Voigt's averages, an upper bound. Neighbours are counted within 0.4 Å of the sum of their covalent radii but not across four-membered rings, and their means are over the atoms. The mean bond length averages each kind of bond's median. The formation energy is from the elements' crystals and molecules, whose runs had their own cutoff and k-meshes, with no correction. The electrons' responses are plain r²SCAN's. The spectrum is our DFT code's, of independent electrons on a 2×2×2 mesh, with the empty bands raised by HSE06's shift. Tauc's line is fitted where α is 100,000 to 400,000 per cm. The index is at 1550 nm, from that spectrum alone. The index leaves out the defects' absorption, below the Tauc gap or under 0.25 eV in r²SCAN. A nearly gapless cell's index can be a fifth from the others'. In plain r²SCAN this cell's gap is 0.35 eV at Γ, but 0.29 eV on the spectrum's mesh, so a gap at Γ overstates its band gap.", "check_against_measurements": {"summary": "Against measurements on chalcogenide films and glasses, this method's mean error, and its root-mean-square error in a change, were: density 3% low and 4% (32 cases, and 1 with no value); Young's modulus 14% low and 20% (32 cases); index 7% high and 11% (18 cases); dielectric constant κ 4% high and 24% (8 cases, and 2 with no value); Tauc gap 22% low and 29% (27 cases). Over amorphous materials of all sorts, they were 1% high and 2% for 50 bond lengths, and 1% high and 13% for 53 coordination numbers. Between like materials the Tauc gap did no better than predicting no change. There were too few cases to judge dielectric constant κ. No formation energy or thermal conductivity was compared. The check didn't have our DFT code's relaxation, spectra and levels, so the errors with those are untested.", "properties": {"density": {"bar": "met", "least_change_taken_as_resolved": "10%"}, "Young's modulus": {"bar": "missed, with an error in a change of 20%, against a bar of 13% and 44% for predicting no change", "least_change_taken_as_resolved": "22%"}, "refractive index": {"bar": "missed, with an error in a change of 11%, against a bar of 3.5% and 22% for predicting no change", "least_change_taken_as_resolved": "13%"}, "mean bond length": {"bar": "missed, with an error in a change of 2.7% among films, against a bar of 2% and 22% for predicting no change", "least_change_taken_as_resolved": "4%"}, "mean coordination number": {"bar": "missed, with an error in a change of 13% (15% among films), against a bar of 10% and 69% for predicting no change", "least_change_taken_as_resolved": "17%"}}, "failed": {"Tauc gap, between like materials": "an error in a change of 29%, against a bar of 9% and 24% for predicting no change"}}, "atoms_in_the_cell": {"Ge": 47, "Te": 53}, "density_g_per_cm3": 5.436, "youngs_modulus_gpa": null, "mean_coordination": 2.94, "mean_bond_length_angstrom": 2.716, "formation_energy_ev_per_atom": 0.062, "refractive_index": 4.542, "tauc_gap_ev": 0.516, "bulk_modulus_gpa": null, "shear_modulus_gpa": null, "hse06_gap_between_levels_at_gamma_ev": 0.573, "failures": ["It gave no response to a field. As VASP had left it, its gap in r²SCAN is under 0.25 eV on the spectrum's finer mesh, which is too narrow for a finite field, and its response is left out."], "structure_from_the_learned_potential": {"cubic_cell_side_angstrom": 14.474, "positions_angstrom": {"Ge": [[2.913, 1.306, 13.003], [12.181, 12.322, 8.668], [2.414, 6.973, 4.448], [6.256, 7.064, 10.829], [6.076, 12.779, 7.148], [0.166, 12.504, 4.259], [2.895, 7.951, 0.569], [5.277, 12.16, 3.718], [14.144, 8.944, 13.952], [12.992, 7.88, 4.485], [14.274, 4.672, 8.905], [5.944, 14.304, 2.477], [4.736, 5.584, 1.924], [13.473, 11.925, 10.885], [0.318, 5.876, 1.547], [11.29, 5.452, 14.268], [11.83, 0.318, 6.193], [8.806, 4.869, 14.015], [6.081, 9.146, 8.238], [6.816, 8.191, 14.278], [10.342, 10.462, 5.687], [7.157, 2.21, 5.381], [1.192, 1.752, 8.945], [13.454, 1.682, 12.349], [8.01, 9.019, 3.484], [14.261, 0.546, 1.613], [8.989, 12.432, 0.63], [9.166, 0.745, 5.248], [6.902, 4.827, 7.767], [3.957, 7.953, 7.816], [6.799, 4.222, 2.621], [4.93, 12.378, 9.289], [3.549, 4.742, 9.125], [2.26, 11.756, 0.764], [12.205, 4.04, 12.445], [5.493, 12.303, 13.281], [0.22, 8.435, 7.654], [12.022, 1.269, 2.558], [8.883, 11.996, 10.203], [10.871, 7.544, 3.07], [2.207, 14.114, 9.845], [11.18, 8.661, 11.481], [7.968, 1.514, 9.179], [9.578, 4.969, 10.109], [6.744, 1.12, 0.485], [11.67, 12.855, 12.305], [0.596, 1.444, 5.483]], "Te": [[10.836, 14.167, 10.201], [0.505, 8.255, 2.729], [10.472, 10.206, 8.931], [0.018, 13.736, 6.807], [0.699, 2.338, 14.38], [4.291, 13.815, 5.684], [2.475, 11.789, 8.703], [8.127, 6.853, 1.751], [13.087, 2.235, 8.77], [1.738, 0.366, 3.4], [6.595, 10.473, 6.06], [0.686, 6.447, 13.496], [11.587, 0.321, 14.053], [5.966, 4.407, 10.449], [8.296, 13.469, 3.479], [5.195, 2.159, 3.626], [4.724, 6.35, 13.826], [11.979, 13.349, 3.831], [8.496, 7.217, 12.317], [4.601, 5.846, 6.476], [0.827, 13.519, 11.971], [9.73, 3.24, 8.011], [6.1, 10.438, 10.557], [3.727, 13.89, 0.35], [2.308, 4.512, 2.586], [2.411, 9.294, 6.203], [14.113, 6.201, 6.201], [6.657, 11.096, 1.001], [12.491, 4.658, 1.98], [1.617, 3.486, 10.886], [12.244, 5.836, 10.456], [13.144, 10.155, 5.843], [5.835, 2.174, 7.609], [11.551, 8.053, 14.316], [2.825, 11.061, 3.169], [2.218, 2.962, 6.837], [12.777, 2.561, 4.912], [7.733, 14.079, 13.112], [5.007, 2.791, 13.985], [8.078, 4.617, 4.934], [2.978, 10.101, 13.384], [9.71, 3.07, 12.035], [13.937, 9.377, 11.236], [9.825, 10.988, 12.658], [4.569, 8.018, 2.988], [9.555, 7.836, 5.493], [14.218, 12.463, 0.757], [8.683, 2.62, 1.48], [8.485, 13.808, 7.483], [10.388, 10.226, 2.807], [7.931, 7.417, 8.665], [2.601, 7.18, 9.88], [4.667, 0.1, 10.709]]}}, "structure_relaxed_by_dft": {"cubic_cell_side_angstrom": 14.594, "positions_angstrom": {"Ge": [[3.091, 1.36, 13.111], [12.17, 12.556, 8.828], [2.509, 6.973, 4.609], [6.413, 7.091, 10.974], [6.07, 12.872, 7.185], [0.12, 12.552, 4.196], [2.978, 8.365, 0.458], [5.281, 12.252, 3.735], [14.257, 9.175, 14.045], [13.179, 7.991, 4.52], [14.343, 4.521, 8.873], [5.972, 14.438, 2.556], [4.78, 5.76, 1.931], [13.462, 12.116, 11.059], [0.46, 6.016, 1.598], [11.437, 5.457, 14.334], [11.986, 0.17, 6.306], [8.934, 4.782, 14.106], [6.138, 9.177, 8.329], [7.179, 8.385, 14.324], [10.471, 10.599, 5.671], [7.201, 2.248, 5.444], [1.137, 1.627, 9.024], [13.829, 2.022, 12.169], [8.123, 9.028, 3.546], [14.334, 0.602, 1.538], [8.955, 12.596, 0.604], [9.259, 0.798, 5.319], [6.979, 4.759, 7.906], [3.987, 8.001, 7.872], [6.812, 4.327, 2.641], [5.035, 12.486, 9.406], [3.547, 4.762, 9.089], [2.202, 11.955, 0.602], [12.412, 4.184, 12.437], [5.49, 12.391, 13.441], [0.261, 8.535, 7.721], [12.098, 1.214, 2.605], [8.914, 12.078, 10.371], [11.028, 7.593, 3.159], [2.178, 14.121, 9.961], [11.196, 8.746, 11.643], [7.997, 1.455, 9.238], [9.675, 4.925, 10.177], [6.753, 1.181, 0.554], [11.679, 12.998, 12.58], [0.603, 1.369, 5.47]], "Te": [[10.768, 14.267, 10.435], [0.652, 8.363, 2.836], [10.532, 10.396, 9.015], [0.036, 13.764, 6.78], [0.793, 2.352, 14.451], [4.241, 13.887, 5.711], [2.584, 11.845, 8.783], [8.252, 6.877, 1.753], [13.145, 2.023, 8.901], [1.709, 0.318, 3.332], [6.619, 10.528, 6.135], [0.972, 6.766, 13.718], [11.413, 0.196, 14.426], [5.928, 4.454, 10.52], [8.402, 13.721, 3.41], [5.24, 2.211, 3.681], [4.931, 6.746, 14.009], [12.061, 13.421, 3.861], [8.713, 7.074, 12.365], [4.571, 5.749, 6.678], [0.789, 13.631, 12.087], [9.712, 3.204, 8.006], [6.038, 10.418, 10.659], [3.767, 14.047, 0.326], [2.421, 4.528, 2.599], [2.495, 9.344, 6.192], [14.12, 6.315, 6.34], [6.596, 11.17, 1.03], [12.806, 4.687, 1.89], [1.378, 3.426, 11.0], [12.361, 5.857, 10.347], [13.273, 10.267, 5.898], [5.851, 2.14, 7.683], [11.732, 8.077, 14.438], [2.948, 11.07, 2.903], [2.092, 2.966, 6.945], [12.855, 2.473, 5.002], [7.691, 14.214, 13.281], [5.145, 2.908, 14.064], [8.013, 4.71, 4.967], [2.837, 10.36, 13.23], [9.965, 3.031, 12.132], [13.937, 9.535, 11.351], [9.892, 11.009, 12.828], [4.803, 7.883, 3.424], [9.728, 7.95, 5.57], [14.247, 12.625, 0.747], [8.693, 2.675, 1.594], [8.505, 13.892, 7.503], [10.496, 10.268, 2.81], [7.986, 7.438, 8.756], [2.54, 7.197, 9.859], [4.611, 0.118, 10.792]]}}, "structure_as_vasp_had_left_it": {"cubic_cell_side_angstrom": 14.604, "positions_angstrom": {"Ge": [[3.059, 1.321, 13.098], [12.268, 12.447, 8.764], [2.509, 7.049, 4.52], [6.334, 7.149, 10.959], [6.133, 12.912, 7.198], [0.139, 12.574, 4.218], [2.877, 8.134, 0.556], [5.311, 12.322, 3.777], [14.223, 9.044, 14.092], [13.147, 7.941, 4.534], [14.403, 4.605, 8.953], [5.964, 14.489, 2.545], [4.729, 5.652, 1.883], [13.592, 12.061, 11.0], [0.356, 5.962, 1.575], [11.355, 5.453, 14.362], [11.984, 0.191, 6.249], [8.841, 4.815, 14.083], [6.106, 9.21, 8.312], [6.893, 8.277, 14.348], [10.435, 10.571, 5.731], [7.216, 2.244, 5.469], [1.24, 1.74, 9.088], [13.631, 1.789, 12.416], [8.049, 8.975, 3.616], [14.394, 0.611, 1.588], [9.019, 12.606, 0.696], [9.287, 0.818, 5.296], [6.891, 4.847, 7.883], [3.972, 8.004, 7.841], [6.846, 4.367, 2.673], [5.077, 12.53, 9.413], [3.453, 4.781, 9.167], [2.278, 11.917, 0.701], [12.332, 4.096, 12.517], [5.578, 12.387, 13.444], [0.242, 8.545, 7.733], [12.152, 1.281, 2.635], [8.979, 12.107, 10.374], [10.978, 7.571, 3.184], [2.228, 14.185, 9.953], [11.203, 8.773, 11.683], [8.102, 1.499, 9.219], [9.669, 4.949, 10.09], [6.774, 1.193, 0.539], [11.809, 13.029, 12.451], [0.661, 1.379, 5.548]], "Te": [[10.894, 14.262, 10.299], [0.555, 8.355, 2.797], [10.544, 10.355, 9.04], [0.022, 13.772, 6.824], [0.783, 2.353, 14.464], [4.322, 13.972, 5.72], [2.631, 11.914, 8.747], [8.187, 6.864, 1.736], [13.262, 2.104, 8.903], [1.742, 0.308, 3.395], [6.586, 10.56, 6.098], [0.693, 6.558, 13.641], [11.736, 0.404, 14.167], [5.878, 4.491, 10.515], [8.391, 13.738, 3.428], [5.255, 2.246, 3.703], [4.699, 6.491, 13.946], [12.077, 13.434, 3.829], [8.594, 7.211, 12.426], [4.613, 5.859, 6.52], [0.875, 13.589, 12.091], [9.811, 3.235, 7.945], [6.088, 10.469, 10.652], [3.815, 14.014, 0.318], [2.335, 4.506, 2.652], [2.455, 9.373, 6.199], [14.166, 6.284, 6.36], [6.739, 11.175, 1.014], [12.677, 4.678, 1.941], [1.613, 3.532, 11.024], [12.361, 5.804, 10.43], [13.25, 10.241, 5.881], [5.9, 2.156, 7.726], [11.647, 8.082, 14.504], [2.931, 11.138, 3.067], [2.193, 3.022, 6.948], [12.929, 2.496, 4.997], [7.783, 14.231, 13.319], [5.125, 2.88, 14.048], [8.085, 4.69, 4.991], [3.012, 10.25, 13.448], [9.843, 3.062, 12.067], [13.963, 9.478, 11.373], [10.017, 11.097, 12.86], [4.631, 8.043, 3.019], [9.702, 7.918, 5.616], [14.335, 12.626, 0.777], [8.693, 2.723, 1.571], [8.575, 13.911, 7.494], [10.397, 10.255, 2.863], [7.954, 7.474, 8.77], [2.521, 7.25, 9.858], [4.67, 0.137, 10.812]]}}, "electronic_dielectric_constant": null, "notes_on_the_results": {"why_null": "Values of youngs_modulus_gpa, bulk_modulus_gpa and shear_modulus_gpa that aren't known to be sound are left out."}, "run_times": ["melt and quench on a learned NEP in LAMMPS, and an anneal on PET-MAD-S 1.6, 6 runs (100 atoms): 1,084 to 1,390 s each on 4 vCPUs (AMD EPYC, Intel Xeon).", "r²SCAN+rVV10 relaxation in our DFT code, 6 runs (100 atoms): 55 to 312 s each on 8 vCPUs (AMD EPYC, Intel Xeon).", "r²SCAN optical spectrum and HSE06 levels in our DFT code, 6 runs (100 atoms): 154 to 486 s each on 16 vCPUs (Intel Xeon)."]}